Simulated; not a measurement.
{"formula": "Ca(OH)F", "space_group": "Pmn2_1", "property": "Bader charges", "method": {"name": "r²SCAN, with Bader's analysis of the density", "program": "our DFT code", "known_error": "In our tests on over 100 crystals, our DFT code's and VASP's mean charges of an element differed by 0.01 e in the median, and by about 0.3 e at most, in perchlorates, where our DFT code's match a calculation with all the electrons."}, "notes": ["A Bader charge is not an oxidation state: in a salt it's usually smaller, and in an alloy it also counts how the atoms share the space.", "Our own script averages the atoms' charges, and gives any maximum of the density on a bond between two like atoms of a non-metal or metalloid to those atoms.", "The remaining notes are on the crystal's structure and ground state.", "The gap in r²SCAN is typically 20 to 30% too narrow, by our tests."], "values": {"mean_charges_e": {"Ca": 1.65, "O": -1.37, "H": 0.58, "F": -0.85}, "mean_basin_volumes_Å3": {"Ca": 12.0, "O": 18.2, "H": 2.1, "F": 16.2}}, "structure": {"cell": {"a": 3.533, "b": 5.581, "c": 4.924}, "sites": [["Ca", "2a", 0, 0.2456, 0], ["O", "2a", 0, 0.8807, 0.2266], ["H", "2a", 0, 0.7798, 0.0661], ["F", "2a", 0, 0.5969, 0.7489]], "relaxed_in": "r²SCAN", "starting_structure": "a calculated one, made by putting other elements into a structure from the Materials Project or the Crystallography Open Database and relaxing it with the learned potential PET-OMat"}, "ground_state": {"method": "r²SCAN", "program": "our DFT code", "energy_above_hull_meV_per_atom": 17, "magnetic_order": "none"}, "run_times": {"this_property": ["Our DFT code, r²SCAN single point with Bader charges (8 atoms, 400 k-points): 8 s on 4 vCPUs (AMD EPYC)."]}}